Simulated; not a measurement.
{"material": "amorphous Si₅₁B₂₇Ge₂₂ oxide", "family": "silicate glasses and oxynitrides", "design": {"base": "Si", "second": "B", "second_percent": 27, "third": "Ge", "third_percent": 22, "fourth": null, "fourth_percent": 0, "nitrogen": 0}, "nominal_atomic_percent": {"B": 9.42, "Ge": 7.68, "O": 65.1, "Si": 17.8}, "method": "One cell of this glass, which learned potentials quenched from the melt and DFT then relaxed. One cell's values scatter about the glass's. Springs kept the hot anions from pairing. So fast a quench leaves more disorder than a real glass has, and the composition may really crystallise or unmix. VASP then calculated the cells in r²SCAN+rVV10 at one k-point, without spin. A cell counts as relaxed if no force is over 0.15 eV/Å. A learned potential proposes how the ions follow a strain or a field, and directions in which it slides are pinned. That can leave one cell's modulus a fifth too high. The moduli are Voigt's averages, an upper bound. Neighbours are counted within 1.32 times the cation's usual distance to its three nearest anions, and their means are over the cations. The mean bond length averages each kind of bond's median. The formation energy is from the elements' crystals and molecules, whose runs had their own cutoff and k-meshes, with no correction. The electrons' responses are plain r²SCAN's. The spectrum is of independent electrons on a finer mesh, with the empty bands raised by HSE06's shift. Tauc's line is fitted where α is 30,000 to 100,000 per cm, and no gap is given where it ends well below the cells' lowest transitions. The index is at 633 nm, from ε∞ in a finite field, with that spectrum's dispersion.", "check_against_measurements": {"summary": "Against measurements on dense films and bulk glasses of oxides and oxynitrides, this method's mean error, and its root-mean-square error in a change, were: density 1% low and 5% (45 cases); Young's modulus 18% low and 21% (29 cases); index 1% high and 3% (34 cases); dielectric constant κ 3% low and 37% (76 cases); Tauc gap 13% low and 23% (31 cases, and 1 with no value). Over amorphous materials of all sorts, they were 1% high and 2% for 50 bond lengths, and 1% high and 13% for 53 coordination numbers. No formation energy or thermal conductivity was compared.", "properties": {"density": {"bar": "met", "least_change_taken_as_resolved": "12%"}, "Young's modulus": {"bar": "missed, with an error in a change of 21% (23% among films), against a bar of 11% and 64% for predicting no change", "least_change_taken_as_resolved": "26%"}, "refractive index": {"bar": "missed, with an error in a change of 4.1% among films, against a bar of 3.5% and 19% for predicting no change", "least_change_taken_as_resolved": "7%"}, "dielectric constant κ": {"bar": "missed, with an error in a change of 37% (45% among films), against a bar of 15% and 90% for predicting no change", "least_change_taken_as_resolved": "57%"}, "Tauc gap": {"bar": "missed, with an error in a change of 23%, against a bar of 9% and 39% for predicting no change", "least_change_taken_as_resolved": "26%"}, "mean bond length": {"bar": "missed, with an error in a change of 2.7% among films, against a bar of 2% and 22% for predicting no change", "least_change_taken_as_resolved": "4%"}, "mean coordination number": {"bar": "missed, with an error in a change of 13% (15% among films), against a bar of 10% and 69% for predicting no change", "least_change_taken_as_resolved": "17%"}}}, "atoms_in_the_cell": {"B": 8, "Ge": 8, "O": 64, "Si": 18}, "density_g_per_cm3": 2.506, "youngs_modulus_gpa": 49.713, "mean_coordination": 3.765, "mean_bond_length_angstrom": 1.602, "formation_energy_ev_per_atom": -2.572, "static_dielectric_constant": 4.046, "refractive_index": 1.496, "tauc_gap_ev": 6.73, "bulk_modulus_gpa": 27.758, "shear_modulus_gpa": 20.688, "electronic_dielectric_constant": 2.213, "hse06_gap_between_levels_at_gamma_ev": 6.382, "failures": [], "structure_from_the_learned_potential": {"cubic_cell_side_angstrom": 11.38, "positions_angstrom": {"B": [[3.234, 0.693, 10.481], [9.782, 2.959, 1.561], [6.379, 10.953, 2.821], [7.533, 10.851, 0.495], [2.326, 0.669, 4.013], [4.412, 6.004, 7.049], [3.455, 4.593, 0.422], [2.76, 8.038, 2.701]], "Ge": [[4.397, 9.758, 6.797], [9.907, 6.401, 9.827], [10.57, 0.698, 8.839], [0.17, 0.994, 2.21], [8.951, 8.808, 4.627], [1.226, 1.144, 6.459], [9.5, 5.169, 3.573], [0.31, 7.665, 4.122]], "O": [[9.828, 9.183, 7.381], [6.243, 7.657, 10.101], [1.758, 1.253, 2.906], [4.787, 2.23, 2.348], [4.53, 4.846, 6.348], [4.019, 0.757, 0.231], [8.862, 2.119, 5.429], [5.438, 6.427, 7.857], [6.106, 2.431, 0.117], [3.677, 0.599, 4.098], [6.893, 7.3, 1.185], [4.545, 0.085, 6.962], [5.855, 7.32, 3.629], [1.052, 7.411, 5.677], [7.473, 8.095, 7.864], [3.263, 6.729, 6.924], [10.846, 2.173, 1.132], [0.094, 2.27, 5.69], [5.034, 2.704, 4.892], [5.345, 9.161, 5.463], [7.886, 0.503, 11.056], [7.21, 11.211, 1.779], [1.953, 0.254, 10.567], [1.601, 0.15, 5.055], [1.008, 9.211, 10.67], [8.158, 8.472, 3.135], [10.402, 11.359, 5.823], [9.077, 0.219, 7.994], [0.637, 0.342, 7.899], [3.569, 3.264, 0.307], [6.984, 3.868, 6.13], [8.843, 7.418, 5.707], [9.363, 4.661, 5.215], [8.008, 2.74, 9.775], [7.958, 5.785, 3.043], [8.819, 7.383, 10.756], [10.779, 6.326, 3.497], [8.235, 10.126, 5.583], [5.654, 9.801, 2.876], [8.555, 2.821, 0.986], [10.014, 3.839, 2.579], [9.092, 3.749, 7.602], [10.578, 2.384, 9.229], [1.419, 7.887, 2.796], [7.539, 9.585, 0.01], [3.403, 7.724, 1.531], [10.725, 11.164, 10.288], [4.438, 5.547, 0.136], [0.404, 10.906, 1.277], [9.679, 4.707, 10.062], [10.331, 0.999, 3.469], [1.301, 7.93, 8.268], [6.234, 0.561, 3.765], [5.118, 2.562, 7.532], [5.024, 9.042, 8.257], [3.769, 1.094, 9.291], [9.694, 6.654, 8.114], [3.478, 8.527, 3.749], [2.299, 5.281, 0.773], [10.635, 9.062, 4.23], [2.659, 1.968, 6.995], [2.731, 9.301, 6.595], [0.135, 6.777, 10.32], [2.722, 7.31, 10.381]], "Si": [[6.023, 7.793, 8.51], [7.652, 2.109, 11.215], [8.946, 7.803, 7.288], [5.077, 8.719, 3.933], [7.217, 7.184, 2.75], [5.426, 3.502, 6.238], [8.561, 3.584, 6.097], [2.084, 7.831, 6.853], [9.323, 10.591, 6.738], [7.383, 7.989, 11.199], [0.701, 10.736, 11.063], [9.327, 3.418, 9.148], [1.273, 7.836, 9.877], [10.252, 1.388, 5.032], [4.663, 2.158, 0.754], [4.95, 1.547, 3.793], [3.199, 6.625, 0.373], [4.001, 1.407, 7.728]]}}, "structure_relaxed_by_dft": {"cubic_cell_side_angstrom": 11.334, "positions_angstrom": {"B": [[3.19, 0.685, 10.453], [9.775, 2.96, 1.549], [6.37, 10.886, 2.818], [7.545, 10.781, 0.499], [2.322, 0.641, 3.996], [4.366, 6.02, 6.98], [3.456, 4.564, 0.451], [2.732, 8.046, 2.657]], "Ge": [[4.407, 9.766, 6.769], [9.896, 6.358, 9.788], [10.503, 0.633, 8.817], [0.179, 0.988, 2.2], [8.884, 8.791, 4.586], [1.194, 1.083, 6.432], [9.471, 5.163, 3.557], [0.285, 7.712, 4.054]], "O": [[9.786, 9.148, 7.342], [6.211, 7.619, 10.057], [1.781, 1.23, 2.874], [4.783, 2.178, 2.372], [4.481, 4.856, 6.278], [3.984, 0.729, 0.249], [8.785, 2.126, 5.396], [5.378, 6.409, 7.822], [6.083, 2.383, 0.137], [3.672, 0.571, 4.132], [6.835, 7.235, 1.175], [4.627, 0.132, 6.944], [5.781, 7.265, 3.615], [1.019, 7.497, 5.62], [7.448, 8.031, 7.815], [3.245, 6.779, 6.815], [10.845, 2.179, 1.112], [0.077, 2.248, 5.692], [5.05, 2.675, 4.909], [5.324, 9.12, 5.437], [7.889, 0.49, 11.017], [7.22, 11.138, 1.789], [1.891, 0.301, 10.551], [1.555, 0.113, 5.006], [1.099, 9.164, 10.658], [8.068, 8.432, 3.114], [10.317, 11.31, 5.782], [8.99, 0.215, 7.967], [0.605, 0.261, 7.861], [3.56, 3.236, 0.346], [6.955, 3.909, 6.154], [8.835, 7.383, 5.656], [9.349, 4.65, 5.198], [7.974, 2.74, 9.742], [7.904, 5.739, 3.052], [8.788, 7.303, 10.728], [10.718, 6.353, 3.458], [8.143, 10.082, 5.566], [5.601, 9.757, 2.845], [8.538, 2.806, 0.993], [10.021, 3.856, 2.552], [9.1, 3.713, 7.576], [10.541, 2.314, 9.232], [1.384, 7.917, 2.714], [7.548, 9.517, 0.014], [3.405, 7.718, 1.505], [10.653, 11.015, 10.245], [4.457, 5.515, 0.164], [0.366, 10.832, 1.293], [9.706, 4.661, 10.03], [10.276, 1.033, 3.441], [1.299, 7.93, 8.219], [6.237, 0.523, 3.785], [5.058, 2.621, 7.55], [5.025, 9.032, 8.223], [3.73, 1.064, 9.259], [9.681, 6.61, 8.074], [3.429, 8.513, 3.733], [2.302, 5.28, 0.782], [10.549, 9.099, 4.141], [2.635, 1.911, 6.955], [2.724, 9.359, 6.584], [0.163, 6.763, 10.281], [2.763, 7.246, 10.291]], "Si": [[5.996, 7.761, 8.468], [7.633, 2.093, 11.18], [8.927, 7.755, 7.244], [5.031, 8.682, 3.911], [7.146, 7.127, 2.741], [5.397, 3.522, 6.237], [8.527, 3.59, 6.084], [2.067, 7.882, 6.793], [9.243, 10.548, 6.707], [7.355, 7.928, 11.156], [0.69, 10.666, 11.038], [9.318, 3.378, 9.123], [1.311, 7.805, 9.823], [10.181, 1.397, 5.01], [4.643, 2.117, 0.781], [4.953, 1.509, 3.823], [3.223, 6.604, 0.358], [3.989, 1.414, 7.711]]}}, "run_times": ["melt and quench on the learned potential PET-MAD-S 1.6 (with VASP's single points, to correct its pressure), 6 runs (98 to 103 atoms): 5,834 to 8,604 s each on 4 vCPUs (AMD EPYC).", "r²SCAN+rVV10 relaxation in VASP, 6 runs (98 to 103 atoms): 591 to 3,650 s each on 16 vCPUs (AMD EPYC, Intel Xeon).", "r²SCAN response to a field in VASP, 4 runs (98 to 103 atoms): 833 to 1,812 s each on 16 vCPUs (AMD EPYC, Intel Xeon).", "r²SCAN response to a field in VASP (again, by damped steps, as the Born charges had missed their sum rule), 4 runs (98 to 103 atoms): 1,583 to 3,545 s each on 16 vCPUs (AMD EPYC, Intel Xeon).", "r²SCAN+rVV10 force constants in VASP, 4 runs (98 to 103 atoms): 649 to 1,206 s each on 16 vCPUs (AMD EPYC, Intel Xeon).", "r²SCAN+rVV10 elastic constants in VASP, 6 runs (98 to 103 atoms): 1,081 to 2,556 s each on 16 vCPUs (AMD EPYC).", "HSE06 levels in VASP, 4 runs (98 to 103 atoms): 126 to 302 s each on 16 vCPUs (AMD EPYC, Intel Xeon).", "r²SCAN optical spectrum in VASP, 4 runs (98 to 103 atoms): 419 to 775 s each on 16 vCPUs (AMD EPYC, Intel Xeon)."]}